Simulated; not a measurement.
{"formula": "SrPuO4", "space_group": "C2/m", "property": "relaxed structure and formation energy", "method": {"name": "r²SCAN", "program": "dft", "known_error": "On compounds of Pa to Cm in our tests, with or without rVV10, it missed over 50 measured formation enthalpies by 0.07 to 0.08 eV per atom and 147 volumes by 2.2% on average."}, "notes": ["A learned potential took the relaxation's first steps, and DFT finished it. No distortion of lower symmetry was looked for, except any that an order of spins or orbitals brings, so the crystal may be unstable against one.", "The values with spin–orbit coupling rest on a further run, with no atom moved and the spins started along c. All the others leave it out. With Pa to Cm we haven't tested the coupling's effect on the formation energy against measurement, and it can differ much between functionals and between programs.", "The hull is built from a list of measured and predicted phases of these elements, in the same method. Most of those were relaxed by a learned potential and then loosely by DFT, which in a few left the potential's cell as it was.", "In our tests the cohesive energies of Th to Cm missed by up to 1 eV per atom.", "The density takes Pu's mass number as 244.", "A label such as O1 counts that element's sites, in the structure's order.", "A partly filled 5f shell has several states in r²SCAN, and a calculation can end in one that is up to 0.1 eV per atom above the lowest, with another gap and another ranking of the magnetic orders. An order of the 5f electrons can distort a crystal far more here than it really does: in our tests it strained a cubic one by 3.5%.", "The moments on plutonium are the spins alone, without the orbital moment, which opposes the spin and is usually as large or larger. The real moments on plutonium, and their order, may be quite different, or they may vanish.", "Plutonium has no stable isotope, so this crystal is radioactive.", "r²SCAN can choose the wrong magnetic order, or give one to a crystal that really has none."], "caution": "Some of these results are doubtful; see the notes after them.", "structure": {"cell": {"a": 7.053, "b": 3.824, "c": 6.489, "beta": 111.03}, "sites": [["Sr", "2a", 0, 0, 0], ["Pu", "2d", 0, 0.5, 0.5], ["O", "4i", 0.1384, 0, 0.4263], ["O", "4i", 0.3852, 0, 0.1794]], "relaxed_in": "r²SCAN", "before_relaxation": {"source": "a calculated one from the Materials Project", "space_group": "R-3m", "cell": {"a": 3.938, "c": 18.308}, "sites": [["Sr", "3a", 0, 0, 0], ["Pu", "3b", 0, 0, 0.5], ["O", "6c", 0, 0, 0.1413], ["O", "6c", 0, 0, 0.3932]]}}, "values": {"formation_energy_eV_per_atom": -2.952, "energy_above_hull_meV_per_atom": 68, "cohesive_energy_eV_per_atom": 5.68, "band_gap_eV": 0.33, "gap_is_direct": false, "least_direct_gap_eV": 0.53, "density_g_per_cm3": 8.04, "volume_Å3_per_atom": 13.61, "magnetic_order": "ferromagnetic", "kind_of_order_is_decided_in_this_method": false, "net_moment_μB_per_formula_unit": 2.0, "formation_energy_with_spin_orbit_eV_per_atom": -3.021, "band_gap_with_spin_orbit_eV": 0.33, "dimensions_of_bonding": 3, "is_polar": false, "nearest_neighbours_Å": {"Pu–O": 1.94, "Sr–O": 2.52}, "neighbours": {"Sr": "8 O (4 at 2.52, 2 at 2.54 and 2 at 2.58 Å)", "Pu": "8 O (2 at 1.94, 4 at 2.27 and 2 at 2.42 Å, the nearest two 180° apart)", "O1": "3 Pu (2 at 2.27 and 1 at 2.42 Å) and 1 Sr at 2.58 Å", "O2": "1 Pu at 1.94 Å and 3 Sr (2 at 2.52 and 1 at 2.54 Å)"}, "shortest_distances_of_other_pairs_Å": {"Sr–Pu": 3.77, "Sr–Sr": 3.82, "Pu–Pu": 3.82}, "lowest_mixture_of_other_formulas": [{"formula": "Sr5Pu5O18", "space_group": "P-1", "share_of_atoms": 0.933, "formation_energy_eV_per_atom": -3.2, "structure_is_by_analogy": true}, {"formula": "O2", "space_group": "C2/m", "share_of_atoms": 0.067, "formation_energy_eV_per_atom": -0.028, "structure_is_from": "the Materials Project"}], "energy_above_that_mixture_meV_per_atom": 37}, "measured": ["Measured on SrPuO4 (rhombohedral, R-3m): density 7.72 g/cm³."], "notes_on_the_results": {"notes": ["The crystal's relaxation began in space group R-3m with 6 atoms in the primitive cell, and didn't keep that symmetry.", "Through its 8 O, Sr shares edges with 6 Sr and 6 Pu. Through its 8 O, Pu shares edges with 6 Sr and 6 Pu.", "The formation energy is relative to fcc Sr (ferromagnetic in r²SCAN, unlike the real metal; the moments lower that metal by about 8 meV per Sr atom), distorted δ-Pu (not its usual form, antiferromagnetic in r²SCAN, unlike the real metal) and O₂ molecules.", "The crystal lies 68 meV per atom above another structure of this formula, one built by analogy with a form of BaNpO₄, in space group Pbcm. That structure has a formation energy of −3.020 eV per atom and 14.6 Å³ per atom, and is listed with 24 atoms in its primitive cell. On its own mesh of k-points, that structure's gap is 0.8 eV in r²SCAN (a full calculation may find another magnetic order, and a gap that differs by about 1 eV).", "The magnetic order is undecided, since the lowest states are too close to rank with confidence.", "The starting structure's symmetry leaves electrons in a partly filled degenerate level, so strains that split it were tried too, and led to this state.", "Spin–orbit coupling, which the search of orders leaves out, splits an f shell's levels by itself, so the real crystal may gain nothing by distorting.", "The band gap is indirect, from Γ to the zone-boundary point k = (0, 0, 0.5). Both edges of the gap belong to the majority spin. The least direct gap within one spin lies at a point near k = (0.05, 0, −0.29). r²SCAN puts the filled 5f levels of plutonium too high and the empty ones too low, so the real gap may be much wider than r²SCAN's, as it was by 1.5 to 2 eV in our tests of three dioxides. Here k is in the reciprocal axes of the conventional cell.", "Spin–orbit coupling changes the gap by at most a third, and on average narrows the direct gaps by under a third of the least one, so the bands are taken not to be inverted by it."]}, "run_times": {"relaxation_and_ground_state": ["r²SCAN single point, 21 runs: from 7 s (6 atoms, 338 k-points, light settings) to 55 s (12 atoms, 120 k-points, spin-polarised, light settings) on 4 vCPUs (AMD EPYC), summing to 9.0 min.", "r²SCAN single point, 27 runs (spin-polarised): from 10 s (6 atoms, 240 k-points, light settings) to 3.2 min (24 atoms, 256 k-points) on 16 vCPUs, summing to 25 min.", "r²SCAN single point (24 atoms, 256 k-points, spin-polarised, light settings): 2.3 min on 32 vCPUs (AMD EPYC).", "r²SCAN relaxation, 4 runs (spin-polarised): from 37 s (6 atoms, 500 k-points, 6 steps) to 2.7 min (24 atoms, 72 k-points, 8 steps) on 16 vCPUs (AMD EPYC), summing to 5.9 min.", "r²SCAN single point with band energies (6 atoms, 500 k-points, bands at 395 k-points, spin-polarised): 20 s on 16 vCPUs (AMD EPYC).", "r²SCAN single point with band energies, 3 runs (6 atoms, spin-polarised): from 26 s (160 k-points, bands at 19 k-points) to 64 s (500 k-points, bands at 11 k-points) on 4 vCPUs (AMD EPYC), summing to 2.5 min.", "r²SCAN+SOC single point with band energies, 2 runs (6 atoms, 160 k-points): 42 s (bands at 19 k-points) and 65 s (with a search for the band edges over many further k-points) on 16 vCPUs (AMD EPYC).", "Together these used 11 vCPU-hours."]}}